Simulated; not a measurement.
{"subject": "Si₃Ge with Bi on 0.521% of the Si sites (1.9×10²⁰ cm⁻³)", "series": ["Dopants on 0.521% of the Si sites of Si₃Ge (1.9×10²⁰ cm⁻³)", "Bi on Si in Si₃Ge"], "host": {"name": "Si₃Ge", "space_group": "P-4m2", "conventional_vectors_ang": {"a": [0.0, -3.886, 0.0], "b": [3.886, 0.0, 0.0], "c": [0.0, 0.0, 5.493]}, "about": "Its lattice was relaxed beforehand in our DFT code, with r²SCAN. It's an ordered model of an alloy whose real crystals are usually disordered.", "conduction_edge_at": "M", "valence_edge_at": "Γ"}, "cell": {"about": "One neutral dopant in a periodic cell with the undoped lattice, so the dopants form an ordered array, all of them substitutional, with no pairs, clusters or compensating defects. It doesn't show whether so much can be dissolved, or how much of it would be active in a real sample. In particular, one neutral dopant can't form a negative DX centre by taking another's electron.", "formula": "Ge64Si191Bi", "nearest_dopants_apart_ang": 19.0, "vectors_ang": [[0.0, 15.542, 10.985], [15.542, 0.0, -10.985], [0.0, 15.542, -10.985]]}, "structure": {"method": "r²SCAN in VASP 6.6.1 (our patched build), on a k-mesh of 3×3×3, through Γ, with our own optimiser. PBEsol first relaxed 12 starts with no symmetry in a cell of 64 atoms: the dopant on each of the 2 distinct sites, and on the best one or two, with its neighbours moved out or in, with a bond broken in either of two ways, and shaken. r²SCAN then relaxed the lowest few there, each with the symmetry that it nearly had, and the best once more with no symmetry and a bond stretched. The lowest, and up to three others that might be lower at this concentration, were then relaxed in this cell. A form with less symmetry is taken only if it's lower by about 0.03 eV. In r²SCAN, a dopant whose valence differs from the replaced atom's began with a moment, and unless one is given lost it, or was lower without it. A hybrid's own relaxation, which wasn't run, might trap a carrier that this leaves free.", "site": "Si 2g, beside 2 Si and 2 Ge", "point_group": "mm2", "keeps_the_site's_symmetry": true, "dopant's_move_ang": 0.01, "bonds_ang": ["Si 2.632", "Si 2.632", "Ge 2.671", "Ge 2.671"], "the_replaced_atom's_bonds_ang": ["Si 2.362", "Si 2.362", "Ge 2.396", "Ge 2.396"], "atoms_near_the_dopant_ang": ["Bi 0.000 0.000 0.000", "Si 2.158 0.000 1.507", "Si -2.158 0.000 1.507", "Ge 0.000 -2.173 -1.553", "Ge 0.000 2.173 -1.553", "Si 1.968 -1.980 2.745", "Si -1.968 1.980 2.745", "Si 1.968 1.980 2.745", "Si -1.968 -1.980 2.745", "Si 0.000 3.950 0.031", "Si 0.000 -3.950 0.031", "Si 3.954 0.000 0.005", "Si -3.954 0.000 0.005", "Si -1.989 -1.966 -2.842", "Si 1.989 -1.966 -2.842", "Si -1.989 1.966 -2.842", "Si 1.989 1.966 -2.842"], "other_forms": [{"energy_over_it_eV": 0.13, "site": "Si 1c, beside 4 Si", "point_group": "-42m", "keeps_the_site's_symmetry": true, "dopant's_move_ang": 0.0, "bonds_ang": ["Si 2.631", "Si 2.631", "Si 2.631", "Si 2.631"]}], "notes": ["Another site or form lies close, and the other methods might prefer it."]}, "lattice_strain": {"no_result": "It's left out, as this cell's k-mesh is too coarse. "}, "bands": {"method": "Each method is a self-consistent run in VASP 6.6.1 (our patched build) on the structure above, with a Gaussian smearing of 0.08 eV and no spin–orbit coupling. Our own script unfolds its orbitals by projecting them on the host's Bloch states. A doped cell's band edge is where most of the weight of the host's edge state has gone, so the dopant's own states may lie in the gap beyond it. Where the dopant splits degenerate states, an edge or valley is the mean of those that fold onto one k-point of the cell. Changes are from the same cell with no dopant, and an edge's own shift is against the mean potential at the cores of the host's atoms beyond the dopant's neighbours. A share on an atom is that of the weight within all the atoms' spheres. Carriers count as free where over half of their orbital (or 35%, if that gives a whole number of them) lies on the host's few states nearest the edge, or nearly all on its nearest dozen, and the edge itself holds some. Two filled orbitals that share one such state evenly count as one. The plane waves reach 330 eV, with the PAW files Bi_d_GW, Ge_GW and Si_GW. The undoped host's Fermi surface for that many carriers comes from fine k-meshes of its primitive cell, in the same method, at 0 K, and gives the rigid bands' values. The unfolded band's shift and slope at 4 pairs of k-points then give the values with the dopant, and those with the same carriers in a uniform background in its place. Those points lie away from the array's Bragg planes, on HSE06's surface for the nearest of 0.5, 1, 2 or 3 carriers in the cell. An ordered array also slows an orbital just by mixing in the host's states that it folds nearby, as a random alloy wouldn't. So the slope is divided by that which the same mixture of up to 14 of the nearest would have in the rigid bands. The Fermi level and the edges keep the array's repulsion between those states, except among nearly level ones, whose mean is taken. The optical mass is ne²/ε₀ωp², with ωp unscreened, so a measured plasma edge lies lower by about √ε∞. It has no enhancement by phonons. None of these functionals has the carriers' dynamical screening, which narrows a real doped crystal's gap, and only the hybrid has part of their exchange. The array folds host states near the conduction edge onto each other, and the dopant's self-consistent potential mixes them. The scattering potential is the root-mean-square matrix element between those that first become nearly level, about 0.20 eV from the edge and 0.40 Å⁻¹ apart, times the cell's volume. Where a second band is nearly level at the same wavevector, the mean includes the element with it too, which may be zero by symmetry. In the Born approximation the rate of scattering between them goes as its square. It isn't a mobility, and says nothing of scattering between other states. It's left out where the dopant mixes them strongly with further levels.", "known_error": "The masses missed our check against measured plasma energies: for 10 pairs of host and dopant, HSE06's median error was 32%, and the meta-GGAs' 19 to 34%. In HSE06, Mo in In₂O₃ got no mass, and counts as a miss. P in Ge was within 1%, Sn in In₂O₃ about 10% too light, C in GaAs 45% too heavy, and Nb in SrTiO₃ 65% too light. Two labs' masses for Al in ZnO themselves differ by a factor of 1.8. The rise of the absorption edge, or of the Fermi level over the valence edge, missed our check: for 10 donors in oxides and GaN, HSE06's was always above the measured one, by a median of 0.24 eV, or 82%, and the meta-GGAs' by 0.23 to 0.29 eV. It had the right order in 39 of the 41 pairs of one lab's samples that differ by over 0.05 eV. The gap's narrowing by carriers missed our check: for Si in β-Ga₂O₃ and Zn in GaAs, HSE06 gave only about 12% of that inferred from measurements, and the meta-GGAs about 5%. In our tests on F in ZnO and Al in Si, a cutoff of 620 eV with finer grids moved the meta-GGAs' change of gap, Fermi level and mass by at most 1%. For Al in 54 atoms of Si, a finer k-mesh moved HSE06's by 3%, 1% and under 1%. The array's shape matters. For 147 dopants in two shapes of cell, scaled to one concentration, r²SCAN's change of gap differed by a median of 0.012 eV (28% of it), and for one in ten by over 0.04 eV, or more than its own size. Between two shapes of cell, for 120 donors and acceptors in r²SCAN, the dopant's effect on the Fermi level differed by a median of 0.006 eV (2% of its depth), and for one in ten by over 0.04 eV (9%). Its effect on the mass differed by under 4% of the mass for nine in ten. ", "r²SCAN, a meta-GGA": {"k_mesh": "3×3×3, through Γ", "spin": "It was run without spin.", "outcome": "Each dopant gives 1 free electron to the host's conduction band, or 1.9×10²⁰ cm⁻³.", "undoped_gap_eV": 0.553, "gap_change_eV": -0.009, "conduction_edge": {"shift_eV": -0.017, "weight_kept_percent": 99, "on_the_dopant_percent": 0.6}, "valence_edge": {"shift_eV": -0.008, "weight_kept_percent": 99, "on_the_dopant_percent": 0.5}, "next_valleys": [{"band": "conduction", "at": "0.33 of the way from Γ to Z", "from_the_edge_when_undoped_eV": 0.189, "change_eV": -0.016}], "free_electrons": {"with_the_dopant": {"fermi_level_above_the_conduction_edge_eV": 0.213, "fermi_level_above_the_valence_edge_eV": 0.757, "optical_mass_in_electron_masses": 0.47, "unscreened_plasma_energy_eV": 0.744}, "undoped_in_a_uniform_background": {"gap_change_eV": 0.001, "fermi_level_above_the_conduction_edge_eV": 0.225, "optical_mass_in_electron_masses": 0.449, "unscreened_plasma_energy_eV": 0.76}, "undoped_with_rigid_bands": {"fermi_level_above_the_conduction_edge_eV": 0.226, "optical_mass_in_electron_masses": 0.449, "optical_mass_by_axis": {"across c": 0.579, "along c": 0.31}, "unscreened_plasma_energy_eV": 0.76, "states_at_the_fermi_level_per_eV_cm3": 2.1e+21}, "rigid_bands'_change_with_spin_orbit_coupling": {"fermi_level's_depth_eV": 0.0, "optical_mass_percent": 0}}, "band_at_the_fermi_surface": {"slope_over_the_undoped_band's": 0.96, "at_each_pair_of_k_points": [0.98, 0.88, 1.0, 0.97], "with_only_the_seven_nearest_put_down_to_the_array": 0.95, "with_the_array's_own_slowing": 0.93, "weight_kept_percent": 94, "on_the_dopant_percent": 2.3, "mostly_in_its_shell": "s", "on_the_replaced_atom_when_undoped_percent": 0.4}, "scattering_potential_for_electrons_eV_ang3": 71.0}, "TASK, a meta-GGA made for band gaps": {"k_mesh": "3×3×3, through Γ", "spin": "It was run without spin.", "outcome": "Each dopant gives 1 free electron to the host's conduction band, or 1.9×10²⁰ cm⁻³.", "undoped_gap_eV": 0.757, "gap_change_eV": -0.017, "conduction_edge": {"shift_eV": -0.026, "weight_kept_percent": 100, "on_the_dopant_percent": 0.6}, "valence_edge": {"shift_eV": -0.008, "weight_kept_percent": 99, "on_the_dopant_percent": 0.5}, "next_valleys": [{"band": "conduction", "at": "0.33 of the way from Γ to Z", "from_the_edge_when_undoped_eV": 0.254, "change_eV": -0.023}], "free_electrons": {"with_the_dopant": {"fermi_level_above_the_conduction_edge_eV": 0.251, "fermi_level_above_the_valence_edge_eV": 0.99, "optical_mass_in_electron_masses": 0.475, "unscreened_plasma_energy_eV": 0.74}, "undoped_in_a_uniform_background": {"gap_change_eV": -0.008, "fermi_level_above_the_conduction_edge_eV": 0.269, "optical_mass_in_electron_masses": 0.444, "unscreened_plasma_energy_eV": 0.765}, "undoped_with_rigid_bands": {"fermi_level_above_the_conduction_edge_eV": 0.267, "optical_mass_in_electron_masses": 0.446, "optical_mass_by_axis": {"across c": 0.611, "along c": 0.289}, "unscreened_plasma_energy_eV": 0.763, "states_at_the_fermi_level_per_eV_cm3": 1.8e+21}}, "band_at_the_fermi_surface": {"slope_over_the_undoped_band's": 0.94, "at_each_pair_of_k_points": [0.94, 0.86, 0.99, 0.95], "with_only_the_seven_nearest_put_down_to_the_array": 0.93, "with_the_array's_own_slowing": 0.9, "weight_kept_percent": 90, "on_the_dopant_percent": 3.0, "mostly_in_its_shell": "s", "on_the_replaced_atom_when_undoped_percent": 0.4}, "scattering_potential_for_electrons_eV_ang3": 89.0}, "LAK, a meta-GGA made for gaps and bonding": {"k_mesh": "3×3×3, through Γ", "spin": "It was run without spin.", "outcome": "Each dopant gives 1 free electron to the host's conduction band, or 1.9×10²⁰ cm⁻³.", "undoped_gap_eV": 0.929, "gap_change_eV": -0.011, "conduction_edge": {"shift_eV": -0.017, "weight_kept_percent": 100, "on_the_dopant_percent": 0.6}, "valence_edge": {"shift_eV": -0.006, "weight_kept_percent": 99, "on_the_dopant_percent": 0.5}, "next_valleys": [{"band": "conduction", "at": "0.33 of the way from Γ to Z", "from_the_edge_when_undoped_eV": 0.156, "change_eV": -0.025}], "free_electrons": {"with_the_dopant": {"fermi_level_above_the_conduction_edge_eV": 0.181, "fermi_level_above_the_valence_edge_eV": 1.099, "optical_mass_in_electron_masses": 0.481, "unscreened_plasma_energy_eV": 0.735}, "undoped_in_a_uniform_background": {"gap_change_eV": 0.002, "fermi_level_above_the_conduction_edge_eV": 0.2, "optical_mass_in_electron_masses": 0.442, "unscreened_plasma_energy_eV": 0.766}, "undoped_with_rigid_bands": {"fermi_level_above_the_conduction_edge_eV": 0.202, "optical_mass_in_electron_masses": 0.442, "optical_mass_by_axis": {"across c": 0.555, "along c": 0.314}, "unscreened_plasma_energy_eV": 0.767, "states_at_the_fermi_level_per_eV_cm3": 2.4e+21}}, "band_at_the_fermi_surface": {"slope_over_the_undoped_band's": 0.92, "at_each_pair_of_k_points": [0.95, 0.81, 0.98, 0.93], "with_only_the_seven_nearest_put_down_to_the_array": 0.9, "with_the_array's_own_slowing": 0.86, "weight_kept_percent": 86, "on_the_dopant_percent": 3.8, "mostly_in_its_shell": "s", "on_the_replaced_atom_when_undoped_percent": 0.4}, "scattering_potential_for_electrons_eV_ang3": 84.0}, "no_result": {"HSE06": "It wasn't run in this cell."}, "agreement": "The methods agree on the number of free carriers. At the undoped lattice the gap changes by no more than 0.01 eV in r²SCAN, and narrows in TASK and LAK. Against the rigid bands', the optical mass changes by no more than 8% in r²SCAN and TASK, and rises in LAK. That difference may be due to the correction for the array, rather than to the functionals."}, "run_times": ["PBEsol relaxation of a doped cell in VASP, 12 runs (64 atoms): 245 to 478 s each on 8 vCPUs (AMD EPYC, Intel Xeon).", "r²SCAN relaxation of a doped cell in VASP, 4 runs (64 to 256 atoms): 1,061 to 8,370 s each on 32 vCPUs (AMD EPYC).", "r²SCAN relaxation of a doped cell in VASP (64 atoms): 567 s on 16 vCPUs (Intel Xeon).", "r²SCAN bands of the doped cell in VASP (256 atoms): 7,361 s on 32 vCPUs (AMD EPYC).", "r²SCAN bands of the undoped cell in VASP (256 atoms): 5,039 s on 32 vCPUs (AMD EPYC).", "r²SCAN bands of the undoped cell with carriers in a uniform background in VASP (256 atoms): 7,293 s on 32 vCPUs (AMD EPYC).", "TASK bands of the doped cell in VASP (256 atoms): 11,877 s on 32 vCPUs (Intel Xeon).", "TASK bands of the undoped cell in VASP (256 atoms): 4,711 s on 32 vCPUs (AMD EPYC).", "TASK bands of the undoped cell with carriers in a uniform background in VASP (256 atoms): 4,710 s on 32 vCPUs (AMD EPYC).", "LAK bands of the doped cell in VASP (256 atoms): 7,892 s on 32 vCPUs (AMD EPYC).", "LAK bands of the undoped cell in VASP (256 atoms): 6,375 s on 32 vCPUs (AMD EPYC).", "LAK bands of the undoped cell with carriers in a uniform background in VASP (256 atoms): 5,990 s on 32 vCPUs (AMD EPYC).", "r²SCAN stress of the doped cell in VASP (256 atoms): 11,548 s on 32 vCPUs (Intel Xeon).", "r²SCAN stress of the undoped cell in VASP (256 atoms): 7,650 s on 32 vCPUs (AMD EPYC)."]}